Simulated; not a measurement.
{"step": "Rh(acac)(CO)2* → Rh(CH3C(O)CHC(CH2)O)(CO)2* + H*", "covered_by": "B*, 37 in the cell, or 23.5 a nm²", "abbreviations": {"acac": "acetylacetonate, C5H7O2"}, "face": "Rh(111)", "about": "Part of a network of reactions for the thermal atomic layer deposition of Rh on itself. The slab was cut from the crystal at rev-vdW-DF2's lattice (a = 3.811 Å), and is 6.6 Å thick, with its lowest 50% of atoms held. In rev-vdW-DF2's tests of this slab with Cl, CO and an adatom, a finer k-mesh than the energies' moved an energy of adsorption by up to 0.01 eV (0.6%), a wider cell (where the site was the same) by 0.04 eV (2.1%), and more held layers by 0.06 eV (3.0%), where the percentages are of those energies' mean size. The clean slab has no moment in rev-vdW-DF2, but r²SCAN+rVV10 has a magnetic state that is 3 meV an atom lower, which isn't used.", "method": "Plane-wave PAW DFT in our DFT code. rev-vdW-DF2 made the structures and vibrations, from starts that learned potentials proposed, and r²SCAN+rVV10, optB88-vdW and RPBE are single points on those structures. optB88-vdW is close kin to rev-vdW-DF2, so their agreement shows little. RPBE has no dispersion, so it binds large fragments too weakly, to the slab and to each other. A star marks what is adsorbed. Energies are electronic, with no zero-point energy unless they say so. PET-MAD ran with D3 dispersion. The slab is Rh100, with its lowest 50 atoms held, in a cell of 1.57 nm² by 25 Å, with a dipole correction. Its k-mesh is 2×2 shifted for structures and 3×3 for energies, which are extrapolated from a Gaussian smearing of 0.2 eV. Each energy had a search for lower electronic states. rev-vdW-DF2's also tested for a magnet, and the other methods have spin only where it found one. In a bond or a structure the slab's atoms are marked (s) and the layer's (l), and z is from the slab's highest atom under the layer alone. Atoms count as bonded within 1.22 times the sum of their covalent radii plus 0.1 Å, and hollows of different stacking aren't told apart. Wavenumbers are with the slab held still, so by the reduced mass the stretch of a bond to one of its atoms is too low, by up to about half where that atom is much the lighter. The layer is held still too, so the stretch of a heavy atom's bond to one of its light atoms can be several times too low. The layer serves as the surface. Its atoms stay near their places in the lowest arrangement found in which all touch the slab, and none of the slab's moves by over about 1.8 Å. Each energy is taken against that layer alone. Whatever the equation names is added to the whole layer. Whether such a layer would form, or last at a process's temperature, isn't tested here. Each reactant and product is at its lowest found, in a cell of its own with the whole layer.", "the_layer_alone_in_rev-vdW-DF2": {"copies_by_their_bonds": {"B to 3 Rh": 19, "B to 2 Rh": 11, "B to 1 Rh": 7}, "contacts_of_bonding_length_between_copies": {"B–B": 61}}, "search": "The learned potential PET-MAD began 18 scans and 40 guesses with the bonds half made, and refined the lowest. DFT tried 1 of its lowest paths, and a lower one may exist. Moves between sites are taken to be faster than the step.", "known_errors": ["Against 15 barriers of small molecules on Ru, Rh, Ir and NiAl, derived from measurements (three are those of functionals that match molecular beams, one of them RPBE), the mean absolute error was 0.41 eV (46% of the mean size) in rev-vdW-DF2, 0.50 (55%) in r²SCAN+rVV10, 0.35 (39%) in optB88-vdW and 0.16 (18%) in RPBE. On average rev-vdW-DF2 put the 7 from the gas 0.56 eV (77%) too low, the 5 splittings on the surface 0.29 eV (31%) too low and the 3 recombinations 0.28 eV (22%) too high. In rev-vdW-DF2, 29 differences between them of over 0.2 eV (0.87 on average) were 58% off, and 86% had the right sign. So rev-vdW-DF2 missed our pass mark (0.2 eV and 25%, with differences under 50% off and 85% right in sign). RPBE met it. Trends between faces are barely tested. No measured case had a halogen, a precursor or a large ligand, or was on Mo or a silicide.", "In all 26 whole reactions that were checked against tabulated enthalpies (of metal halides, carbonyls and RuO₄), all four methods put the way from the gaseous precursor to the film too far uphill, by a mean 1.6 to 1.9 eV a molecule (47% to 57% of the mean size). Their spread doesn't show this error, and how it's shared among the steps is unknown.", "That check is of clean faces. Among spectators only two values were checked, water's binding among O on Ru and CO's barrier to burning among O on Rh (with 0.44 of a layer, against the measured 0.5), and the mean absolute error was 0.18 eV (20% of the mean size) in rev-vdW-DF2, 0.33 (37%) in r²SCAN+rVV10, 0.18 (21%) in optB88-vdW and 0.27 (30%) in RPBE. These are too few for a pass.", "A lower arrangement may exist. A fragment that is no step's reactant has seldom had such a start.", "Of 161 random states and tops on covered faces, a search twice as long from another seed found one lower by over 0.1 eV for 29 (18%), by 1.12 eV at most, and only a higher one for 25. It found one for 1 of the 2 that had none.", "In 14 random cases with no spin in the narrower cells, VASP's r²SCAN+rVV10 gave the saddles' heights over their two ends within 0.008 eV of this program's on average (1.0% of their mean size), and 0.04 eV at worst."], "outcome": "The top is a saddle that was converged on DFT's forces, with a negative curvature along its mode. DFT relaxations from its two sides gave the structures before and after it. Those could stop at 0.05 eV/Å, so either may be a shelf and no true minimum.", "top_above_the_reactants_eV": {"covered": {"rev-vdW-DF2": 2.23, "r²SCAN+rVV10": 2.41, "optB88-vdW": 2.23, "RPBE": 2.31, "range": "0.18 eV, 8% of their mean size (0.18 eV without RPBE)"}, "clean": {"rev-vdW-DF2": 0.35, "r²SCAN+rVV10": 0.33, "optB88-vdW": 0.43, "RPBE": 0.42}}, "top_above_the_free_molecule_eV": {"covered": {"rev-vdW-DF2": -1.57, "r²SCAN+rVV10": -1.62, "optB88-vdW": -1.43, "RPBE": 0.94, "range": "2.56 eV, 184% of their mean size (0.19 eV without RPBE)", "signs": "differ, but only by RPBE's"}, "clean": {"rev-vdW-DF2": -2.92, "r²SCAN+rVV10": -3.62, "optB88-vdW": -2.84, "RPBE": -0.25}}, "rise_of_the_top_from_the_clean_face_eV": {"rev-vdW-DF2": 1.35, "r²SCAN+rVV10": 2.0, "optB88-vdW": 1.42, "RPBE": 1.19, "range": "0.81 eV, 54% of their mean size (0.65 eV without RPBE)", "signs": "agree"}, "rates": {"about": "By transition-state theory, at kT/h over the highest in free energy of the top and the two sides, with no tunnelling, diffusion or count of equivalent paths. Where two fragments meet, a constant is per site, and is to be multiplied by both coverages. The adsorbate's atoms vibrate harmonically on a rigid slab, with imaginary modes and those under 50 cm⁻¹ raised to that, which understates the entropy of what is loosely bound. They leave out the layer's own vibrations and the entropy of its arrangements. The products apart have no energy here, so no rise to them is counted.", "°C": [200, 300, 400], "forward": {"rev-vdW-DF2_zero_point_change_to_the_top_eV": -0.13, "rev-vdW-DF2_prefactor_over_the_top_at_300_°C_per_s": "4.8e+11", "log10_rate_constant_per_s": {"rev-vdW-DF2": [-10.7, -6.8, -4.0], "r²SCAN+rVV10": [-12.6, -8.4, -5.4], "optB88-vdW": [-10.7, -6.8, -4.0], "RPBE": [-11.6, -7.5, -4.7], "range": [1.9, 1.6, 1.4], "range_without_RPBE": [1.9, 1.6, 1.4]}}, "from_the_gas": {"about": "Of an ideal gas that is trapped at every collision, and then either leaves or takes this step, on 15 sites a nm².", "collisions_per_site_and_s_at_10_Pa": [5000.0, 4600.0, 4200.0], "log10_chance_per_collision": {"rev-vdW-DF2": [0.0, 0.0, 0.0], "r²SCAN+rVV10": [0.0, 0.0, 0.0], "optB88-vdW": [0.0, 0.0, 0.0], "RPBE": [-19.2, -17.6, -16.4], "range": [19.2, 17.6, 16.4], "range_without_RPBE": [0.0, 0.0, 0.0]}}}, "in_rev-vdW-DF2": {"apart": {"Rh(acac)(CO)2*": "Rh to 1 B; C to 1 B (×3); O to 1 B (×2)", "H*": "H to 1 B"}, "along_the_path": {"before": {"eV_against_the_top_on_the_structures_mesh": -1.23, "parting_C2–H4_Å": 1.11, "bonded": "Rh to 1 B; C to 1 B (×3); O to 1 B (×2)"}, "top": {"eV_against_the_top_on_the_structures_mesh": 0.0, "parting_C2–H4_Å": 1.75, "bonded": "Rh to 1 B; H to 1 B; C to 1 B (×3); O to 1 B (×2)"}, "after": {"eV_against_the_top_on_the_structures_mesh": -0.46, "parting_C2–H4_Å": 3.32, "bonded": "Rh to 1 B; H to 1 B; C to 1 B (×3); O to 1 B (×2)"}}, "at_the_top": {"bonds_to_the_slab_Å": {"Rh1–B(l)": [2.17], "H4–B(l)": [1.33], "C8–B(l)": [1.64], "C10–B(l)": [1.62], "O15–B(l)": [1.39], "C16–B(l)": [1.58], "O17–B(l)": [1.48]}, "own_bonds_Å": {"C2–C6": 1.41, "Rh1–O7": 2.14, "C6–O7": 1.29, "C6–C8": 1.51, "C8–C10": 1.53, "C10–C11": 1.52, "Rh1–O15": 2.12, "C10–O15": 1.49, "Rh1–C16": 1.92, "C16–O17": 1.32, "Rh1–C18": 1.82, "C18–O19": 1.15}, "bader_charge_e": -3.04, "bader_charges_e": {"Rh1": 0.64, "C2": -0.09, "C6": 0.74, "O7": -1.11, "C8": -0.45, "C10": -0.16, "C11": 0.02, "O15": -1.29, "C16": -0.01, "O17": -1.29, "C18": 1.03, "O19": -1.09}, "work_function_eV": {"the_layer_alone": 5.3, "with_it": 4.85}, "wavenumbers_cm-1": "696i 62 76 115 120 148 167 180 188 199 234 262 277 293 323 349 420 439 464 487 492 517 546 551 590 595 648 714 742 794 836 838 841 860 939 950 999 1005 1080 1129 1153 1174 1193 1300 1355 1381 1419 1427 1433 1585 2033 2927 2948 2999 3020 3049 3147", "structure_Å": "Rh1 0.00 0.00 3.42; C2 -4.20 -0.58 4.69; H3 -4.10 -1.58 5.12; H4 -4.97 -0.97 3.17; H5 -5.08 0.00 4.97; C6 -3.03 0.09 4.27; O7 -1.89 -0.51 4.31; C8 -3.28 1.39 3.54; H9 -4.07 1.94 4.08; C10 -2.13 2.37 3.27; C11 -1.46 2.96 4.50; H12 -2.18 3.59 5.04; H13 -0.60 3.59 4.22; H14 -1.11 2.17 5.18; O15 -1.13 1.56 2.53; C16 1.43 0.84 2.46; O17 2.73 0.65 2.66; C18 1.09 -0.99 4.50; O19 1.80 -1.60 5.17; B(l) 0.59 -1.48 1.95; B(l) -5.09 -0.41 1.97; B(l) -3.93 0.95 2.11; B(l) -2.53 3.45 2.12; B(l) -1.28 1.84 1.18; B(l) 1.04 1.58 1.12; B(l) 3.47 0.36 1.41"}}, "doubts": ["Some of these results are doubtful; see the notes after them."], "notes_on_the_results": {"doubts": ["Rh(acac)(CO)2* moves an atom of the slab or the layer by 1.36 Å, so it doesn't simply lie on the face as that was cut.", "The top moves an atom of the slab or the layer by 1.12 Å, so it doesn't simply lie on the face as that was cut."]}, "run_times": ["a search for a fragment's layers with the learned potential PET-MAD (137 atoms): 9,647 s on 16 vCPUs (Intel Xeon).", "anneals by molecular dynamics, and relaxations with a learned potential, and not DFT (137 atoms): 132 s on one shared H100.", "relaxations with a learned potential, and not DFT (137 atoms): 2 s on one shared H100.", "rev-vdW-DF2 relaxation of a slab in our DFT code, 5 runs (137 atoms): 223 to 568 s each on 16 vCPUs (AMD EPYC, Intel Xeon).", "rev-vdW-DF2 single point on a slab in our DFT code, with a search for lower electronic states, 4 runs (137 to 156 atoms): 209 to 3,346 s each on 16 vCPUs (AMD EPYC, Intel Xeon).", "a search for a fragment's poses with the learned potential PET-MAD (156 atoms): 4,148 s on 16 vCPUs (Intel Xeon).", "a search for a step's saddles with the learned potential PET-MAD (156 atoms): 2,808 s on 16 vCPUs (Intel Xeon).", "rev-vdW-DF2 search for a saddle and its ends in our DFT code, with the learned potential PET-MAD choosing the steps (156 atoms): 6,420 s on 16 vCPUs (Intel Xeon).", "r²SCAN+rVV10 single point on a slab in our DFT code, with a search for lower electronic states, 2 runs (137 to 156 atoms): 540 to 1,218 s each on 16 vCPUs (AMD EPYC, Intel Xeon).", "optB88-vdW single point on a slab in our DFT code, with a search for lower electronic states, 2 runs (137 to 156 atoms): 296 to 609 s each on 16 vCPUs (Intel Xeon).", "RPBE single point on a slab in our DFT code, with a search for lower electronic states, 2 runs (137 to 156 atoms): 89 to 196 s each on 16 vCPUs (AMD EPYC, Intel Xeon).", "rev-vdW-DF2 force constants of an adsorbate by finite differences in our DFT code, 4 runs (156 atoms): 1,141 to 1,749 s each on 16 vCPUs (AMD EPYC)."]}